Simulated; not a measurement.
{"subject": "wurtzite CdS with Br on 6.25% of the S sites (1.2×10²¹ cm⁻³)", "series": ["Dopants on 6.25% of the S sites of wurtzite CdS (1.2×10²¹ cm⁻³)", "Br on S in wurtzite CdS"], "host": {"name": "wurtzite CdS", "space_group": "P6_3mc", "conventional_vectors_ang": {"a": [2.072, 3.588, 0.0], "b": [2.072, -3.588, 0.0], "c": [0.0, 0.0, -6.736]}, "about": "Its lattice was relaxed beforehand in our DFT code, with r²SCAN+rVV10.", "conduction_edge_at": "Γ", "valence_edge_at": "Γ"}, "cell": {"about": "One neutral dopant in a periodic cell with the undoped lattice, so the dopants form an ordered array, all of them substitutional, with no pairs, clusters or compensating defects. It doesn't show whether so much can be dissolved, or how much of it would be active in a real sample. In particular, one neutral dopant can't form a negative DX centre by taking another's electron.", "formula": "Cd16S15Br", "nearest_dopants_apart_ang": 8.3, "vectors_ang": [[4.144, 7.177, 0.0], [-4.144, 7.177, 0.0], [0.0, 0.0, 13.472]]}, "structure": {"method": "r²SCAN in VASP 6.6.1 (our patched build), on a k-mesh of 4×4×4, shifted off Γ, with our own optimiser. PBEsol first relaxed 6 starts with no symmetry in a cell of 72 atoms: the dopant on its site, with its neighbours moved out or in, with a bond broken in either of two ways, and shaken. r²SCAN then relaxed the lowest few there, each with the symmetry that it nearly had, and the best once more with no symmetry and a bond stretched. The lowest, and up to three others that might be lower at this concentration, were then relaxed in this cell. A form with less symmetry is taken only if it's lower by about 0.03 eV. In r²SCAN, a dopant whose valence differs from the replaced atom's began with a moment, and unless one is given lost it, or was lower without it. A hybrid's own relaxation, which wasn't run, might trap a carrier that this leaves free.", "site": "S site, beside 4 Cd", "point_group": "3m", "keeps_the_site's_symmetry": true, "dopant's_move_ang": 0.06, "bonds_ang": ["Cd 2.790", "Cd 2.790", "Cd 2.790", "Cd 2.846"], "the_replaced_atom's_bonds_ang": ["Cd 2.532", "Cd 2.532", "Cd 2.532", "Cd 2.538"], "atoms_near_the_dopant_ang": ["Br 0.000 0.000 0.000", "Cd 0.000 2.613 0.977", "Cd 2.263 -1.307 0.977", "Cd -2.263 -1.307 0.977", "Cd 0.000 0.000 -2.846", "S 0.000 2.430 -3.332", "S 2.105 -1.215 -3.332", "S -2.105 -1.215 -3.332"]}, "lattice_strain": {"method": "r²SCAN in VASP 6.6.1 (our patched build): the doped cell's stress, less the undoped cell's and corrected for the plane waves' cutoff and the forces left on its atoms, over the host's stiffness. This is the strain that would free the cell, to first order, averaged over the dopant's orientations. It includes the free carriers' own effect. The bands below are at the undoped lattice, and the gap's further change is the undoped host's under this strain, in r²SCAN.", "known_error": "Against measured lattices, for 17 dopants in Si, Ge, diamond, GaAs, GaSb and two oxides, the median error in the strain over the dopants' density was 0.25 Å³, or 9%, with every sign right, which passed our check. In those oxides, Nb's in SrTiO₃ was 1% too large, and Sn's in In₂O₃ 37% too small. It has no layered host.", "mean_linear_strain_percent": 0.822, "by_axis_percent": {"across c": 0.694, "along c": 1.078}, "linear_strain_over_the_dopants'_density_ang3": 6.58, "gap's_further_change_eV": -0.068}, "bands": {"method": "Each method is a self-consistent run in VASP 6.6.1 (our patched build) on the structure above, with a Gaussian smearing of 0.08 eV and no spin–orbit coupling. Our own script unfolds its orbitals by projecting them on the host's Bloch states. A doped cell's band edge is where most of the weight of the host's edge state has gone, so the dopant's own states may lie in the gap beyond it. Where the dopant splits degenerate states, an edge or valley is the mean of those that fold onto one k-point of the cell. Changes are from the same cell with no dopant, and an edge's own shift is against the mean potential at the cores of the host's atoms beyond the dopant's neighbours. A share on an atom is that of the weight within all the atoms' spheres. Carriers count as free where over half of their orbital (or 35%, if that gives a whole number of them) lies on the host's few states nearest the edge, or nearly all on its nearest dozen, and the edge itself holds some. Two filled orbitals that share one such state evenly count as one. The plane waves reach 330 eV, with the PAW files Br_GW, Cd_GW and S_GW. The undoped host's Fermi surface for that many carriers comes from fine k-meshes of its primitive cell, in the same method, at 0 K, and gives the rigid bands' values. The unfolded band's shift and slope at one pair of k-points then give the values with the dopant, and those with the same carriers in a uniform background in its place. Those points lie away from the array's Bragg planes, on HSE06's surface for the nearest of 0.5, 1, 2 or 3 carriers in the cell. An ordered array also slows an orbital just by mixing in the host's states that it folds nearby, as a random alloy wouldn't. So the slope is divided by that which the same mixture of up to 14 of the nearest would have in the rigid bands. The Fermi level and the edges keep the array's repulsion between those states, except among nearly level ones, whose mean is taken. The optical mass is ne²/ε₀ωp², with ωp unscreened, so a measured plasma edge lies lower by about √ε∞. It has no enhancement by phonons. None of these functionals has the carriers' dynamical screening, which narrows a real doped crystal's gap, and only the hybrid has part of their exchange. The absorption edge is the lowest vertical transition that the carriers don't block, whether or not it's allowed, with no excitons or band tails. The band that holds no carriers is taken to shift as its edge does. The array folds host states near the conduction edge onto each other, and the dopant's self-consistent potential mixes them. The scattering potential is the root-mean-square matrix element between those that first become nearly level, about 0.85 eV from the edge and 0.47 Å⁻¹ apart, times the cell's volume. Where a second band is nearly level at the same wavevector, the mean includes the element with it too, which may be zero by symmetry. In the Born approximation the rate of scattering between them goes as its square. It isn't a mobility, and says nothing of scattering between other states. It's left out where the dopant mixes them strongly with further levels.", "known_error": "The masses missed our check against measured plasma energies: for 10 pairs of host and dopant, HSE06's median error was 32%, and the meta-GGAs' 19 to 34%. In HSE06, Mo in In₂O₃ got no mass, and counts as a miss. P in Ge was within 1%, Sn in In₂O₃ about 10% too light, C in GaAs 45% too heavy, and Nb in SrTiO₃ 65% too light. Two labs' masses for Al in ZnO themselves differ by a factor of 1.8. The rise of the absorption edge, or of the Fermi level over the valence edge, missed our check: for 10 donors in oxides and GaN, HSE06's was always above the measured one, by a median of 0.24 eV, or 82%, and the meta-GGAs' by 0.23 to 0.29 eV. It had the right order in 39 of the 41 pairs of one lab's samples that differ by over 0.05 eV. The gap's narrowing by carriers missed our check: for Si in β-Ga₂O₃ and Zn in GaAs, HSE06 gave only about 12% of that inferred from measurements, and the meta-GGAs about 5%. In our tests on F in ZnO and Al in Si, a cutoff of 620 eV with finer grids moved the meta-GGAs' change of gap, Fermi level and mass by at most 1%. For Al in 54 atoms of Si, a finer k-mesh moved HSE06's by 3%, 1% and under 1%. The array's shape matters. For 147 dopants in two shapes of cell, scaled to one concentration, r²SCAN's change of gap differed by a median of 0.012 eV (28% of it), and for one in ten by over 0.04 eV, or more than its own size. Between two shapes of cell, for 120 donors and acceptors in r²SCAN, the dopant's effect on the Fermi level differed by a median of 0.006 eV (2% of its depth), and for one in ten by over 0.04 eV (9%). Its effect on the mass differed by under 4% of the mass for nine in ten.", "HSE06, a screened hybrid": {"k_mesh": "3×3×3, through Γ", "spin": "It was run without spin.", "outcome": "Each dopant gives 1 free electron to the host's conduction band, or 1.2×10²¹ cm⁻³.", "undoped_gap_eV": 2.215, "gap_change_eV": -0.176, "conduction_edge": {"shift_eV": -0.223, "weight_kept_percent": 99, "on_the_dopant_percent": 1.9}, "valence_edge": {"shift_eV": -0.048, "weight_kept_percent": 87, "on_the_dopant_percent": 0.5}, "free_electrons": {"with_the_dopant": {"fermi_level_above_the_conduction_edge_eV": 1.393, "fermi_level_above_the_valence_edge_eV": 3.432, "absorption_edge's_rise_eV": 1.471, "optical_mass_in_electron_masses": 0.475, "unscreened_plasma_energy_eV": 1.9}, "undoped_in_a_uniform_background": {"gap_change_eV": -0.145, "fermi_level_above_the_conduction_edge_eV": 1.424, "absorption_edge's_rise_eV": 1.532, "optical_mass_in_electron_masses": 0.469, "unscreened_plasma_energy_eV": 1.92}, "undoped_with_rigid_bands": {"fermi_level_above_the_conduction_edge_eV": 1.377, "absorption_edge's_rise_eV": 1.63, "optical_mass_in_electron_masses": 0.481, "optical_mass_by_axis": {"across c": 0.492, "along c": 0.459}, "unscreened_plasma_energy_eV": 1.89, "states_at_the_fermi_level_per_eV_cm3": 2.2e+21}}, "band_at_the_fermi_surface": {"slope_over_the_undoped_band's": 1.01, "with_only_the_seven_nearest_put_down_to_the_array": 1.01, "with_the_array's_own_slowing": 1.0, "weight_kept_percent": 96, "on_the_dopant_percent": 3.1, "mostly_in_its_shell": "p", "on_the_replaced_atom_when_undoped_percent": 3.4}, "scattering_potential_for_electrons_eV_ang3": 63.0}, "r²SCAN, a meta-GGA": {"k_mesh": "6×6×6, shifted off Γ", "spin": "It was run without spin.", "outcome": "Each dopant gives 1 free electron to the host's conduction band, or 1.2×10²¹ cm⁻³.", "undoped_gap_eV": 1.659, "gap_change_eV": -0.073, "conduction_edge": {"shift_eV": -0.112, "weight_kept_percent": 99, "on_the_dopant_percent": 1.8}, "valence_edge": {"shift_eV": -0.039, "weight_kept_percent": 87, "on_the_dopant_percent": 0.5}, "free_electrons": {"with_the_dopant": {"fermi_level_above_the_conduction_edge_eV": 1.327, "fermi_level_above_the_valence_edge_eV": 2.912, "absorption_edge's_rise_eV": 1.482, "optical_mass_in_electron_masses": 0.514, "unscreened_plasma_energy_eV": 1.83}, "undoped_in_a_uniform_background": {"gap_change_eV": -0.037, "fermi_level_above_the_conduction_edge_eV": 1.357, "absorption_edge's_rise_eV": 1.548, "optical_mass_in_electron_masses": 0.506, "unscreened_plasma_energy_eV": 1.84}, "undoped_with_rigid_bands": {"fermi_level_above_the_conduction_edge_eV": 1.348, "absorption_edge's_rise_eV": 1.576, "optical_mass_in_electron_masses": 0.507, "optical_mass_by_axis": {"across c": 0.519, "along c": 0.486}, "unscreened_plasma_energy_eV": 1.84, "states_at_the_fermi_level_per_eV_cm3": 2.3e+21}, "rigid_bands'_change_with_spin_orbit_coupling": {"fermi_level's_depth_eV": -0.002, "optical_mass_percent": 0}}, "band_at_the_fermi_surface": {"slope_over_the_undoped_band's": 0.99, "with_only_the_seven_nearest_put_down_to_the_array": 0.99, "with_the_array's_own_slowing": 0.98, "weight_kept_percent": 96, "on_the_dopant_percent": 3.1, "mostly_in_its_shell": "p", "on_the_replaced_atom_when_undoped_percent": 3.4}, "scattering_potential_for_electrons_eV_ang3": 49.0}, "TASK, a meta-GGA made for band gaps": {"k_mesh": "6×6×6, shifted off Γ", "spin": "It was run without spin.", "outcome": "Each dopant gives 1 free electron to the host's conduction band, or 1.2×10²¹ cm⁻³.", "undoped_gap_eV": 2.784, "gap_change_eV": -0.14, "conduction_edge": {"shift_eV": -0.173, "weight_kept_percent": 98, "on_the_dopant_percent": 1.6}, "valence_edge": {"shift_eV": -0.033, "weight_kept_percent": 87, "on_the_dopant_percent": 0.4}, "free_electrons": {"with_the_dopant": {"fermi_level_above_the_conduction_edge_eV": 1.191, "fermi_level_above_the_valence_edge_eV": 3.835, "absorption_edge's_rise_eV": 1.159, "optical_mass_in_electron_masses": 0.532, "unscreened_plasma_energy_eV": 1.8}, "undoped_in_a_uniform_background": {"gap_change_eV": -0.106, "fermi_level_above_the_conduction_edge_eV": 1.227, "absorption_edge's_rise_eV": 1.23, "optical_mass_in_electron_masses": 0.52, "unscreened_plasma_energy_eV": 1.82}, "undoped_with_rigid_bands": {"fermi_level_above_the_conduction_edge_eV": 1.203, "absorption_edge's_rise_eV": 1.312, "optical_mass_in_electron_masses": 0.529, "optical_mass_by_axis": {"across c": 0.548, "along c": 0.494}, "unscreened_plasma_energy_eV": 1.8, "states_at_the_fermi_level_per_eV_cm3": 2.4e+21}}, "band_at_the_fermi_surface": {"slope_over_the_undoped_band's": 0.99, "with_only_the_seven_nearest_put_down_to_the_array": 0.99, "with_the_array's_own_slowing": 0.98, "weight_kept_percent": 94, "on_the_dopant_percent": 2.7, "mostly_in_its_shell": "p", "on_the_replaced_atom_when_undoped_percent": 3.0}, "scattering_potential_for_electrons_eV_ang3": 73.0}, "LAK, a meta-GGA made for gaps and bonding": {"k_mesh": "6×6×6, shifted off Γ", "spin": "It was run without spin.", "outcome": "Each dopant gives 1 free electron to the host's conduction band, or 1.2×10²¹ cm⁻³.", "undoped_gap_eV": 2.002, "gap_change_eV": -0.059, "conduction_edge": {"shift_eV": -0.1, "weight_kept_percent": 99, "on_the_dopant_percent": 1.9}, "valence_edge": {"shift_eV": -0.041, "weight_kept_percent": 87, "on_the_dopant_percent": 0.4}, "free_electrons": {"with_the_dopant": {"fermi_level_above_the_conduction_edge_eV": 1.259, "fermi_level_above_the_valence_edge_eV": 3.202, "absorption_edge's_rise_eV": 1.433, "optical_mass_in_electron_masses": 0.516, "unscreened_plasma_energy_eV": 1.83}, "undoped_in_a_uniform_background": {"gap_change_eV": -0.003, "fermi_level_above_the_conduction_edge_eV": 1.286, "absorption_edge's_rise_eV": 1.515, "optical_mass_in_electron_masses": 0.508, "unscreened_plasma_energy_eV": 1.84}, "undoped_with_rigid_bands": {"fermi_level_above_the_conduction_edge_eV": 1.285, "absorption_edge's_rise_eV": 1.518, "optical_mass_in_electron_masses": 0.508, "optical_mass_by_axis": {"across c": 0.518, "along c": 0.489}, "unscreened_plasma_energy_eV": 1.84, "states_at_the_fermi_level_per_eV_cm3": 2.3e+21}}, "band_at_the_fermi_surface": {"slope_over_the_undoped_band's": 0.98, "with_only_the_seven_nearest_put_down_to_the_array": 0.98, "with_the_array's_own_slowing": 0.97, "weight_kept_percent": 96, "on_the_dopant_percent": 3.2, "mostly_in_its_shell": "p", "on_the_replaced_atom_when_undoped_percent": 3.3}, "scattering_potential_for_electrons_eV_ang3": 62.0}, "agreement": "The methods agree on the number of free carriers. At the undoped lattice the gap narrows in HSE06, r²SCAN, TASK and LAK. Against the rigid bands', the optical mass changes by no more than 8% in HSE06, r²SCAN, TASK and LAK."}, "run_times": ["PBEsol relaxation of a doped cell in VASP, 6 runs (72 atoms): 417 to 1,465 s each on 8 vCPUs (AMD EPYC, Intel Xeon).", "r²SCAN relaxation of a doped cell in VASP, 2 runs (72 atoms): 1,551 to 3,495 s each on 32 vCPUs (AMD EPYC, Intel Xeon).", "r²SCAN relaxation of a doped cell in VASP (32 atoms): 453 s on 16 vCPUs (Intel Xeon).", "r²SCAN bands of the doped cell in VASP (32 atoms): 665 s on 16 vCPUs (AMD EPYC).", "r²SCAN stress of the doped cell in VASP (32 atoms): 1,187 s on 16 vCPUs (AMD EPYC).", "r²SCAN stress of the undoped cell in VASP (32 atoms): 961 s on 16 vCPUs (AMD EPYC).", "r²SCAN bands of the undoped cell in VASP (32 atoms): 625 s on 16 vCPUs (AMD EPYC).", "r²SCAN bands of the undoped cell with carriers in a uniform background in VASP (32 atoms): 405 s on 16 vCPUs (AMD EPYC).", "TASK bands of the doped cell in VASP (32 atoms): 653 s on 16 vCPUs (Intel Xeon).", "TASK bands of the undoped cell in VASP (32 atoms): 561 s on 16 vCPUs (Intel Xeon).", "TASK bands of the undoped cell with carriers in a uniform background in VASP (32 atoms): 552 s on 16 vCPUs (Intel Xeon).", "LAK bands of the doped cell in VASP (32 atoms): 953 s on 16 vCPUs (AMD EPYC).", "LAK bands of the undoped cell in VASP (32 atoms): 917 s on 16 vCPUs (AMD EPYC).", "LAK bands of the undoped cell with carriers in a uniform background in VASP (32 atoms): 751 s on 16 vCPUs (AMD EPYC).", "HSE06 bands of the doped cell in VASP (32 atoms): 6,015 s on 32 vCPUs (Intel Xeon).", "HSE06 bands of the undoped cell in VASP (32 atoms): 6,590 s on 32 vCPUs (AMD EPYC).", "HSE06 bands of the undoped cell with carriers in a uniform background in VASP (32 atoms): 5,479 s on 32 vCPUs (AMD EPYC)."]}